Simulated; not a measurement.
{"formula": "Pd3InO6", "space_group": "Cmmm", "property": "Bader charges", "method": {"name": "r²SCAN, with Bader's analysis of the density", "program": "our DFT code", "known_error": "In our tests on over 100 crystals, our DFT code's and VASP's mean charges of an element differed by 0.01 e in the median, and by about 0.3 e at most, in perchlorates, where our DFT code's match a calculation with all the electrons."}, "notes": ["Sites are numbered by element in the order of the structure's list, and are given only where an element's atoms differ by 0.05 e or more.", "A Bader charge is not an oxidation state: in a salt it's usually smaller, and in an alloy it also counts how the atoms share the space.", "Our own script averages the atoms' charges, and gives any maximum of the density on a bond between two like atoms of a non-metal or metalloid to those atoms.", "Electrons between the atoms, as in an electride, count as an atom's unless the density has a maximum there.", "The remaining notes are on the crystal's structure and ground state.", "Without a U, r²SCAN can turn an insulating oxide or halide with moments into a metal.", "r²SCAN can give a metal moments that are too large, or that the real one lacks, and can choose the wrong order."], "values": {"mean_charges_e": {"Pd": 1.24, "In": 1.95, "O": -0.94}, "charges_of_unlike_sites_e": {"Pd1": 0.99, "Pd2": 1.36, "O1": -1.01, "O2": -0.91}, "mean_basin_volumes_Å3": {"Pd": 13.5, "In": 11.8, "O": 10.6}}, "structure": {"cell": {"a": 7.031, "b": 9.973, "c": 3.31}, "sites": [["Pd", "2a", 0, 0, 0], ["Pd", "4f", 0.25, 0.25, 0.5], ["In", "2b", 0.5, 0, 0], ["O", "4j", 0, 0.3499, 0.5], ["O", "8p", 0.2108, 0.1281, 0]], "relaxed_in": "r²SCAN", "starting_structure": "a calculated one from the Alexandria database"}, "ground_state": {"method": "r²SCAN", "program": "our DFT code", "energy_above_hull_meV_per_atom": 20, "magnetic_order": "antiferromagnetic"}, "run_times": {"this_property": ["Our DFT code, r²SCAN single point with Bader charges (10 atoms, 768 k-points, spin-polarised): 53 s on 16 vCPUs (AMD EPYC)."]}}